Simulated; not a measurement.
{"formula": "CdNp2F11", "space_group": "Ibam", "property": "magnetic ground state among collinear orders", "method": {"name": "r²SCAN+U (U = 1 eV on Np)", "program": "dft", "known_error": "Our tests don't give its error for the magnetic order of a compound of Np or Pu, and it can choose the wrong order, or give one to a crystal that really has none."}, "notes": ["The moments are spins alone, and a site's is that within a sphere whose radius is about 0.4 of its atom's shortest bond.", "The values with spin–orbit coupling rest on a further run, with no atom moved and the spins started along c. All the others leave it out. A small change in an actinide's spin doesn't show that the coupling matters little.", "The polarisation is averaged over about 0.1 eV.", "The moments on neptunium are the spins alone, without the orbital moment, which opposes the spin and is usually as large or larger. The real moments on neptunium, and their order, may be quite different, or they may vanish."], "caution": "Some of these results are doubtful; see the notes after them.", "structure": {"cell": {"a": 8.383, "b": 10.27, "c": 10.722}, "sites": [["Cd", "4a", 0, 0, 0.25], ["Np", "8j", 0.152, 0.3179, 0], ["F", "4d", 0.5, 0, 0], ["F", "8j", 0.1288, 0.711, 0], ["F", "16k", 0.0918, 0.1787, 0.1389], ["F", "16k", 0.2253, 0.073, 0.3627]], "relaxed_in": "r²SCAN+U (U = 1 eV on Np)", "starting_structure": "a calculated one from the Alexandria database"}, "values": {"magnetic_order": "ferromagnetic", "kind_of_order_is_decided_in_this_method": false, "net_moment_μB_per_formula_unit": 5.0, "magnetisation_T": 0.25, "site_moments_μB": {"Np": 2.19}, "spin_polarisation_at_fermi_level_percent": 100, "whole_band_gap_of_the_insulating_spin_eV": 4.69, "with_spin_orbit": {"sizes_of_spin_moments_μB": {"Np": 2.04}, "net_spin_moment_μB_per_formula_unit": 4.7}, "without_it_on_the_same_k_points": {"sizes_of_spin_moments_μB": {"Np": 2.19}, "net_spin_moment_μB_per_formula_unit": 5.0}, "list_of_orders": [{"order": "parallel spins", "energy_meV_per_magnetic_atom": 0}, {"order": "spins opposed in none of the Np–Np pairs at 4.42 Å, none at 4.53 Å and all at 5.78 Å", "energy_meV_per_magnetic_atom": 0.6}, {"order": "spins opposed in none of the Np–Np pairs at 4.42 Å, all at 4.53 Å and none at 5.78 Å", "energy_meV_per_magnetic_atom": 1.7}, {"order": "spins opposed in none of the Np–Np pairs at 4.42 Å, all at 4.53 Å and all at 5.78 Å", "energy_meV_per_magnetic_atom": 1.8}, {"order": "spins opposed in all of the Np–Np pairs at 4.42 Å, all at 4.53 Å and none at 5.78 Å", "energy_meV_per_magnetic_atom": 25}]}, "ground_state": {"method": "r²SCAN+U", "program": "dft", "energy_above_hull_meV_per_atom": 70}, "notes_on_the_results": {"notes": ["By their coarse meshes of k-points, the list's energies can be several meV off.", "The magnetic order is undecided, since the lowest states are too close to rank with confidence. One of them has opposed spins and no net moment, and the values are for another. The pairs that F bridges at over 140° are Np–F–Np at 4.42 Å (156°) and 4.53 Å (180°).", "This is the lowest state found from 11 collinear starts. The list's distances and energies, per Np, are from rougher runs with fewer k-points, on the structure relaxed from parallel spins. With the full k-points, and relaxed only where that promised a gain, the best other state lies 0.8 meV per Np higher. The list leaves out further states, from +9.8 up.", "The electrons with a U may settle in several states, and this is the lowest that a search found in this cell.", "The ground state's Fermi level lies about 0.3 eV above a gap of about 0.6 eV, with 2 electrons between them for every 28 atoms, and about 0.2 eV below a gap of about 1.1 eV, with 2 holes between them for every 28 atoms. It is a half-metal, with its gap in the minority spin.", "The crystal comes out as a metal with its U, which suits insulators: a U favours moments, and an order of charges or orbitals that would open a gap can be missed."]}}